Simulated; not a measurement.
{"formula": "SrMnF6", "space_group": "R-3", "property": "magnetocrystalline anisotropy and orbital moments", "method": {"name": "r²SCAN with spin–orbit coupling, in the projected form, by second variation", "program": "dft", "known_error": "On insulators with first-row d³ or high-spin d⁵ ions in our tests, it missed the measured anisotropy by up to 0.35 meV per magnetic atom. On eight of those in the DFT code, second variation missed by up to 0.13 meV, which was half of that crystal's measured value, and gave the wrong sign for one with a tiny anisotropy. r²SCAN has no unique form for spins that can tilt. On 60 random magnets with small cells, in the DFT code but with older PAW data and coarser k-meshes, the spin–orbit part in its multicollinear form, which we trust less, differed from the projected form's by a median of 21%, and had the other sign for 6. In the projected form, second variation came within 10% of self-consistent runs for 56 of the 58 of those that had both."}, "notes": ["These values belong to the calculated collinear order, which may well not be the real one, and another order would have others.", "The anisotropy is for 0 K, and includes the dipolar energy. We haven't tested the orbital moments against measurements.", "The remaining notes are on the crystal's structure and ground state.", "In our tests on five chlorides and bromides, the gap in r²SCAN with a U was up to 1.5 eV too narrow. We have tested no fluoride, whose gap may be several eV too narrow.", "r²SCAN+U can choose the wrong magnetic order, or give one to a crystal that really has none."], "caution": "Some of these results are doubtful; see the notes after them.", "structure": {"cell": {"a": 5.235, "c": 14.668}, "sites": [["Sr", "3a", 0, 0, 0], ["Mn", "3b", 0, 0, 0.5], ["F", "18f", -0.0306, 0.2644, 0.5718]], "relaxed_in": "r²SCAN+U (U = 1.7 eV on Mn)", "starting_structure": "a calculated one, made by putting other elements into a structure from the Materials Project or the Crystallography Open Database and relaxing it with the learned potential PET-OMat"}, "values": {"anisotropy_constant_MJ_per_m3": -0.031, "anisotropy_energy_meV_per_magnetic_atom": -0.022, "easy_plane_at_right_angles_to": "c", "direction_is_clear_of_the_known_error": false, "spin_magnetisation_T": 0.3, "orbital_moments_μB": {"spins along c": {"Mn": -0.017}, "spins along a": {"Mn": -0.017}}}, "ground_state": {"method": "r²SCAN+U", "program": "dft", "energy_above_hull_meV_per_atom": 30, "magnetic_order": "ferromagnetic", "kind_of_order_is_decided_in_this_method": false}, "notes_on_the_results": {"notes": ["Spin–orbit coupling is added to the collinear state by second variation. In r²SCAN the spin moments within atomic spheres are Mn 2.44, F 0.03 μB. This calculation leaves out the U, so its moments and gap differ from the ground state's. Without spin–orbit coupling, and on a rough k-mesh, the gap is about 3.7 eV.", "The spins come out lying in the plane at right angles to c. Along c they cost 0.0222 meV per magnetic atom more, so K = −0.0306 MJ/m³. K is less than semilocal functionals usually miss by in an insulator, so which direction is easier isn't settled.", "In meV per magnetic atom, the energy along a less that along c is made of −0.0198 from spin–orbit coupling in second variation and −0.0024 from the dipolar fields between the atoms (without a sample's shape). Half the change in each element's spin–orbit energy is Sr −0.0001, Mn −0.0187, F −0.0012. That splits what two elements cause together equally between them, and would add up to the first part if second order were exact.", "Orbital moments are means over a site's atoms, projected on orthogonalised (Löwdin) atomic orbitals, in second variation, and positive where parallel to the atom's spin.", "The anisotropy field 2|K|/M would be 0.256 T, but no field, magnetic hardness or energy product is given as a value, since K's sign isn't settled.", "The dipolar part is summed over the spin density of the run without spin–orbit coupling. It leaves out each atom's field on itself, taking an atom to be all the points that lie nearest to it. With touching spheres as the atoms, it would be −0.0031 meV per magnetic atom, in place of −0.0024.", "In its projected form, r²SCAN sees the spin density only along the direction that is being tested, so a tilt of the spins away from that direction has no exchange field.", "The finest k-mesh has 784 points, with a smearing of 0.05 eV. The directions are compared by their free energies at that smearing. The PAW data and the cutoff, of 627 eV, are the defaults of the DFT code.", "The remaining notes are on the crystal's structure and ground state.", "The crystal lies 30 meV per atom above another structure of this formula, one built by analogy with a form of SrCrF₆, in space group R-3m.", "The magnetic order is undecided, since the lowest states are too close to rank with confidence.", "The gap depends on the order: in r²SCAN+U and on the same k-points, another state, with opposed spins and no net moment, has a gap that is 0.10 eV wider."]}, "run_times": {"this_property": ["r²SCAN single point (8 atoms, 98 k-points, spin-polarised): 10 s on 4 vCPUs (Intel Xeon).", "NumPy and SciPy, dipolar sum over the spin density: 5 s on 4 vCPUs (Intel Xeon).", "r²SCAN single point with force-theorem magnetic anisotropy, continued from the converged state, 2 runs (8 atoms, 98 k-points, spin-polarised): 32 s and 90 s (784-point k-mesh for the non-self-consistent bands) on 4 vCPUs (Intel Xeon).", "Together these used 9.1 vCPU-minutes."]}}